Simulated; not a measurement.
{"material": "Ni₂B on c-BN(001)", "family": "contacts to nitride semiconductors", "design": {"semiconductor": "c-BN", "face": "(001)", "contact": "Ni2B"}, "name": "Ni₂B on c-BN(001)", "semiconductor": "c-BN", "semiconductor_face": "(001)", "contact": "Ni2B", "contact_structure": "relaxed from COD 1511265", "contact_space_group": "I4/mcm", "spin": "none, so any magnetic order is left out", "terminating_element": null, "segregated_element": null, "method": "Periodic cells of alternating semiconductor and contact, each with two interfaces and its own orientation of the contact, which takes the strain. The learned potential PET-MAD chose each cell's endings and arrangement. Our DFT code then relaxed all but the semiconductor's middle in r²SCAN (PAW, 480 eV). A barrier joins r²SCAN's Fermi level to the bulk's HSE06 band edges through the electrostatic potential in that middle, with spin–orbit coupling in the valence edge. It and the interface energy are means of the cell's two interfaces. The interface energy is against the bulk semiconductor and the strained contact, whose strain energy is the learned potential's, at the chemical potentials given, which are in the middle of any range that is left free, and against the pure element for any added atoms. That with no reservoir has each cell at the potentials that favour it least, of those that the two crystals allow. A relaxation has settled once its forces are under 0.12 eV/Å and the next step promises under 0.03 eV, or once they are under 0.35 eV/Å and two steps have gained under 0.03 eV.", "check_against_measurements": {"summary": "This method failed its comparison with measurements on such contacts. Against published electron barriers of 13 contacts on GaN and AlN, it was 1.16 eV off (root mean square), though studies of n-type and p-type layers differ by more than that among themselves. Within one study, the difference between two contacts was 1.00 eV off, which is worse than the 0.42 eV of predicting none. AlGaN₂, BN, most compounds and interface energies are unchecked. That comparison came before the search was made to favour stoichiometric faces, and a rerun of most of its cases was still worse than predicting none. The calculated gaps of GaN and AlN are 3.15 and 5.61 eV, against a measured 3.43 (Liu et al., MRS Proceedings) and 6.02 (Physical Review B 82, 075208, 2010). So these values are this method's, and aren't known to be a real contact's.", "properties": {}}, "notes": ["with one cell, the barrier is that of the arrangement found, and another search could give a different one", "every interface is clean and at 0 K; the search lets the outer 3 to 4 Å of each crystal mix, which for a reactive metal can take up most or all of the contact, as that may be only 11 Å thick", "the search is short and can miss the lowest arrangement, and the barriers have no image lowering or band bending", "the k-mesh is shifted to leave out the zone's centre, so states at a band's very edge aren't sampled; a negative barrier means that the Fermi level lies in the band, and its size is rough", "VASP supplied the band edges' small steps from the k-mesh to the true extrema, and the spin–orbit shift", "in choosing the cells, any more or less N than a stoichiometric face has was priced at whichever end of the semiconductor's range of chemical potentials favours it least"], "electron_barrier_eV": 3.34, "hole_barrier_eV": 2.44, "hse06_band_gap_eV": 5.78, "interface_energy_J_per_m2": 3.96, "interface_energy_with_no_reservoir_J_per_m2": 4.09, "values_are": "means over the cells", "cells_without_a_result": 0, "barrier_standard_error_eV": 0.27, "barrier_standard_error_is": "from the 0.27 eV by which such a contact's cells usually scatter", "chemical_potentials_against_the_elements_eV": {"B": -0.43, "N": -2.21, "Ni": -0.22}, "cells": [{"contact_face": "(001)", "contact_strains_percent": [3.7, 3.7], "area_angstrom2": 26.1, "formula": "B48N36Ni26", "electron_barrier_eV": 3.34, "hole_barrier_eV": 2.44, "interface_energy_J_per_m2": 3.96, "k_mesh": [6, 6, 1], "largest_force_eV_per_angstrom": 0.21, "relaxation_settled": true, "thickest_mixed_layer_angstrom": 0.0, "contact_atoms": 38, "contact_atoms_over_3.6_angstrom_from_the_semiconductors": 22, "structure_from_the_learned_potential": {"lattice_angstrom": [[5.11, 0.0, 0.0], [0.0, 5.11, 0.0], [1.209, -1.765, 29.819]], "species": ["Ni", "Ni", "Ni", "Ni", "B", "B", "Ni", "Ni", "Ni", "Ni", "Ni", "B", "B", "B", "N", "N", "N", "N", "B", "B", "B", "B", "N", "N", "N", "N", "B", "B", "B", "B", "N", "N", "N", "N", "B", "B", "B", "B", "N", "N", "N", "N", "B", "B", "B", "B", "N", "N", "N", "N", "B", "B", "B", "B", "N", "N", "N", "N", "B", "B", "B", "B", "N", "N", "N", "N", "B", "B", "B", "B", "N", "N", "N", "N", "B", "B", "B", "B", "N", "N", "N", "N", "B", "B", "B", "Ni", "Ni", "Ni", "Ni", "Ni", "B", "B", "Ni", "Ni", "Ni", "Ni", "B", "B", "Ni", "Ni", "Ni", "Ni", "B", "B", "Ni", "Ni", "Ni", "Ni", "B", "B"], "cartesian_positions_angstrom": [[4.087, 3.674, -10.991], [1.48, 4.584, -10.957], [0.616, 1.922, -10.918], [3.235, 1.154, -10.922], [2.336, 2.864, -10.001], [4.942, 0.243, -9.735], [3.117, 4.565, -9.06], [0.7, 3.563, -8.964], [1.591, 1.294, -8.806], [3.934, 2.107, -8.788], [4.862, 0.128, -7.604], [2.657, 2.485, -7.229], [2.668, 5.101, -7.2], [5.043, 2.562, -7.161], [2.546, 3.799, -6.375], [5.095, 3.808, -6.321], [2.562, 1.254, -6.309], [0.009, 1.371, -6.246], [1.262, 3.832, -5.44], [3.841, 3.827, -5.415], [1.277, 1.277, -5.399], [3.853, 1.285, -5.377], [1.279, 5.103, -4.521], [3.834, -0.006, -4.515], [1.288, 2.56, -4.508], [3.82, 2.562, -4.496], [2.553, 2.561, -3.6], [2.555, -0.003, -3.61], [5.114, 2.558, -3.605], [5.114, -0.005, -3.61], [2.555, 3.832, -2.71], [2.555, 1.278, -2.71], [5.11, 3.832, -2.71], [5.11, 1.278, -2.71], [3.832, 1.278, -1.807], [3.832, 3.832, -1.807], [1.278, 1.278, -1.807], [1.278, 3.832, -1.807], [3.832, 2.555, -0.903], [3.832, 5.11, -0.903], [1.278, 2.555, -0.903], [1.278, 5.11, -0.903], [0.0, 0.0, 0.0], [0.0, 2.555, 0.0], [2.555, 0.0, 0.0], [2.555, 2.555, 0.0], [0.0, 1.278, 0.903], [0.0, 3.832, 0.903], [2.555, 1.278, 0.903], [2.555, 3.832, 0.903], [1.278, 3.832, 1.807], [1.278, 1.278, 1.807], [3.832, 3.832, 1.807], [3.832, 1.278, 1.807], [1.278, 5.11, 2.71], [1.278, 2.555, 2.71], [3.832, 5.11, 2.71], [3.832, 2.555, 2.71], [2.557, 2.554, 3.609], [2.557, -0.001, 3.611], [-0.001, 2.554, 3.605], [-0.0, -0.0, 3.606], [5.108, 3.83, 4.504], [2.557, 3.829, 4.512], [0.001, 1.278, 4.51], [2.559, 1.277, 4.517], [1.272, 3.828, 5.399], [1.276, 1.279, 5.406], [3.838, 3.83, 5.411], [3.842, 1.28, 5.413], [1.272, 5.096, 6.296], [1.273, 2.564, 6.308], [3.84, 5.109, 6.316], [3.842, 2.556, 6.324], [2.55, 0.018, 7.178], [2.558, 2.554, 7.201], [0.008, 0.006, 7.216], [0.003, 2.539, 7.241], [2.465, 1.285, 8.047], [2.58, 3.84, 8.11], [0.029, 1.262, 8.118], [0.037, 3.824, 8.175], [1.272, 1.206, 8.957], [3.844, 3.942, 8.999], [1.349, 3.941, 9.03], [3.706, 1.036, 9.406], [1.734, 0.105, 10.589], [2.561, 2.876, 10.613], [0.282, 1.986, 10.759], [4.393, 4.403, 10.856], [3.597, 1.118, 11.528], [0.981, 3.621, 11.801], [2.691, 4.52, 12.718], [1.923, 1.898, 12.718], [4.371, 2.764, 12.757], [0.168, 0.263, 12.789], [0.999, 3.636, 13.766], [3.565, 1.076, 13.772], [4.394, 4.478, 14.79], [2.701, 2.785, 14.784], [0.158, 1.927, 14.794], [1.862, 0.233, 14.79], [3.561, 1.08, 15.825], [1.001, 3.632, 15.794], [1.856, 1.921, 16.826], [0.159, 0.22, 16.825], [2.706, 4.487, 16.835], [4.404, 2.798, 16.826], [0.999, 3.624, 17.85], [3.559, 1.08, 17.852]]}, "structure_relaxed_in_r2scan": {"lattice_angstrom": [[5.11, 0.0, 0.0], [0.0, 5.11, 0.0], [1.174, -1.764, 29.774]], "species": ["Ni", "Ni", "Ni", "Ni", "B", "B", "Ni", "Ni", "Ni", "Ni", "Ni", "B", "B", "B", "N", "N", "N", "N", "B", "B", "B", "B", "N", "N", "N", "N", "B", "B", "B", "B", "N", "N", "N", "N", "B", "B", "B", "B", "N", "N", "N", "N", "B", "B", "B", "B", "N", "N", "N", "N", "B", "B", "B", "B", "N", "N", "N", "N", "B", "B", "B", "B", "N", "N", "N", "N", "B", "B", "B", "B", "N", "N", "N", "N", "B", "B", "B", "B", "N", "N", "N", "N", "B", "B", "B", "Ni", "Ni", "Ni", "Ni", "Ni", "B", "B", "Ni", "Ni", "Ni", "Ni", "B", "B", "Ni", "Ni", "Ni", "Ni", "B", "B", "Ni", "Ni", "Ni", "Ni", "B", "B"], "cartesian_positions_angstrom": [[4.101, 3.688, -10.955], [1.508, 4.605, -10.935], [0.631, 1.941, -10.918], [3.246, 1.166, -10.902], [2.357, 2.885, -10.009], [4.93, 0.256, -9.798], [3.116, 4.585, -9.029], [0.682, 3.554, -8.989], [1.604, 1.326, -8.798], [3.951, 2.1, -8.786], [4.95, 0.101, -7.623], [2.65, 2.488, -7.244], [2.65, 5.112, -7.199], [5.047, 2.558, -7.157], [2.551, 3.798, -6.372], [5.097, 3.8, -6.315], [2.564, 1.264, -6.305], [0.006, 1.366, -6.256], [1.263, 3.826, -5.445], [3.84, 3.826, -5.421], [1.274, 1.284, -5.406], [3.851, 1.281, -5.386], [1.279, 5.104, -4.532], [3.831, -0.006, -4.517], [1.283, 2.561, -4.508], [3.824, 2.559, -4.498], [2.552, 2.558, -3.605], [2.55, -0.002, -3.615], [5.112, 2.558, -3.607], [5.115, -0.005, -3.617], [2.555, 3.832, -2.71], [2.555, 1.278, -2.71], [5.11, 3.832, -2.71], [5.11, 1.278, -2.71], [3.832, 1.278, -1.807], [3.832, 3.832, -1.807], [1.278, 1.278, -1.807], [1.278, 3.832, -1.807], [3.832, 2.555, -0.903], [3.832, 5.11, -0.903], [1.278, 2.555, -0.903], [1.278, 5.11, -0.903], [0.0, 0.0, 0.0], [0.0, 2.555, 0.0], [2.555, 0.0, 0.0], [2.555, 2.555, 0.0], [0.0, 1.278, 0.903], [0.0, 3.832, 0.903], [2.555, 1.278, 0.903], [2.555, 3.832, 0.903], [1.278, 3.832, 1.807], [1.278, 1.278, 1.807], [3.832, 3.832, 1.807], [3.832, 1.278, 1.807], [1.278, 5.11, 2.71], [1.278, 2.555, 2.71], [3.832, 5.11, 2.71], [3.832, 2.555, 2.71], [2.557, 2.552, 3.614], [2.557, 0.004, 3.614], [-0.001, 2.558, 3.609], [-0.001, -0.0, 3.611], [5.112, 3.832, 4.509], [2.557, 3.832, 4.508], [0.004, 1.281, 4.508], [2.56, 1.278, 4.521], [1.277, 3.834, 5.407], [1.276, 1.28, 5.414], [3.837, 3.833, 5.414], [3.844, 1.281, 5.418], [1.274, 5.101, 6.306], [1.271, 2.567, 6.31], [3.837, 5.111, 6.322], [3.837, 2.558, 6.326], [2.552, 0.017, 7.196], [2.55, 2.553, 7.209], [0.005, 0.01, 7.229], [0.003, 2.54, 7.244], [2.464, 1.285, 8.062], [2.57, 3.84, 8.115], [0.034, 1.269, 8.121], [0.03, 3.825, 8.176], [1.274, 1.216, 8.963], [3.831, 3.924, 9.007], [1.341, 3.927, 9.048], [3.734, 1.128, 9.427], [1.737, 0.12, 10.589], [2.523, 2.888, 10.611], [0.29, 1.969, 10.787], [4.365, 4.403, 10.833], [3.584, 1.108, 11.599], [0.955, 3.64, 11.814], [2.674, 4.529, 12.706], [1.898, 1.914, 12.725], [4.346, 2.788, 12.736], [0.15, 0.276, 12.759], [0.984, 3.644, 13.749], [3.546, 1.086, 13.73], [4.375, 4.506, 14.766], [2.696, 2.794, 14.777], [0.126, 1.938, 14.77], [1.848, 0.254, 14.774], [3.545, 1.093, 15.819], [0.991, 3.651, 15.761], [1.831, 1.949, 16.811], [0.145, 0.23, 16.801], [2.692, 4.492, 16.805], [4.404, 2.813, 16.809], [0.981, 3.641, 17.849], [3.539, 1.092, 17.83]]}}], "notes_on_the_results": {"notes": ["the search could add or remove atoms at the chemical potentials given, as if from a reservoir, and the interface energy includes what that gained; had the two crystals been their only source, with pure elements left over, the same cells would give 4.09 J/m², or less if those elements reacted in turn"]}, "run_times": ["structure search with the learned potential PET-MAD, 3 runs (110 to 242 atoms): 1,058 to 1,799 s each on 16 vCPUs (AMD EPYC, Intel Xeon).", "r²SCAN relaxation in our DFT code (110 atoms): 148 s on 16 vCPUs (AMD EPYC).", "r²SCAN single point in our DFT code (110 atoms): 662 s on 16 vCPUs (Intel Xeon)."]}